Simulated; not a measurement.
{"formula": "Sc2Mn5AlB2", "space_group": "P4/mbm", "property": "a calculation that gave no result", "of": {"calculation": "magnetocrystalline anisotropy", "settings": {"functional": "r2SCAN", "self-consistent": false}}, "method": {"name": "magnetocrystalline anisotropy, for the crystal as relaxed in r²SCAN", "program": "dft"}, "notes": ["The remaining notes are on the crystal's structure and ground state.", "r²SCAN can give a metal moments that are too large, or that the real one lacks, and can choose the wrong order."], "caution": "The crystal's structure or ground state is in some doubt; see the notes after the results.", "structure": {"cell": {"a": 9.129, "c": 3.114}, "sites": [["Sc", "4g", 0.1759, 0.6759, 0], ["Mn", "2c", 0, 0.5, 0.5], ["Mn", "8j", 0.0694, 0.2231, 0.5], ["Al", "2a", 0, 0, 0], ["B", "4g", 0.3815, 0.8815, 0]], "relaxed_in": "r²SCAN", "starting_structure": "a calculated one from the Alexandria database"}, "ground_state": {"method": "r²SCAN", "program": "dft", "energy_above_hull_meV_per_atom": 63, "magnetic_order": "ferromagnetic", "kind_of_order_is_decided_in_this_method": false}, "notes_on_the_results": {"notes": ["The anisotropy is not settled, since the spins' response to spin–orbit coupling comes out unstable. An unstable response may be the method's fault, or the calculated collinear order may be no minimum.", "The remaining notes are on the crystal's structure and ground state.", "The magnetic order is undecided, since the lowest states are too close to rank with confidence."]}, "run_times": {"this_calculation": ["r²SCAN single point with force-theorem magnetic anisotropy, stopped by an error, 3 runs (20 atoms, 162 k-points, spin-polarised): 91 s to 3.7 min each on 16 vCPUs (Intel Xeon), summing to 7.3 min."]}}